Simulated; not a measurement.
{"formula": "Zr6NS", "space_group": "R32", "property": "plasma frequency and Fermi velocity", "method": {"name": "r²SCAN", "program": "The DFT code and BoltzTraP2 26.3.1", "known_error": "In our tests on 28 metals, its plasma frequencies missed the measured ones by 13% in the median and were mostly too high, most of all in the magnets Fe and FeSn, at 1.7 and 2.6 times the measured."}, "notes": ["BoltzTraP2 interpolated the bands from 213 irreducible k-points. The sums over the Fermi surface are at 300 K, without spin–orbit coupling. The plasma frequency is Drude's, unscreened. All electrons are taken to have one mean free path λ, which isn't calculated. Correlations that make electrons heavier are left out."], "caution": "The crystal's structure or ground state is in some doubt; see the notes after the results.", "structure": {"cell": {"a": 5.779, "c": 33.291}, "sites": [["Zr", "9d", 0.3226, 0, 0], ["Zr", "9e", 0.3516, 0, 0.5], ["Zr", "18f", 0.008, 0.6853, 0.089], ["N", "6c", 0, 0, 0.1278], ["S", "6c", 0, 0, 0.2881]], "relaxed_in": "r²SCAN", "starting_structure": "a calculated one, made by putting other elements into a structure from the Materials Project or the Crystallography Open Database and relaxing it with the learned potential PET-OMat"}, "values": {"plasma_frequency_eV": 1.6, "rms_fermi_velocity_1e5_m_per_s": 1.81, "resistivity_times_mean_free_path_1e-16_ohm_m2": 36.9, "lowest_plasma_frequency_eV": 1.43, "highest_plasma_frequency_eV": 1.68, "resistivity_times_mean_free_path_along_best_axis_1e-16_ohm_m2": 34.7, "resistivity_times_mean_free_path_along_worst_axis_1e-16_ohm_m2": 42.0}, "ground_state": {"method": "r²SCAN", "program": "dft", "energy_above_hull_meV_per_atom": 50, "magnetic_order": "none"}, "notes_on_the_results": {"notes": ["The plasma frequency is 1.68 eV in the ab plane and 1.43 along c, with a root mean square of 1.60. On their own k-mesh, these sums have 0.60 states per eV and atom at the Fermi level.", "The resistivity times λ is 34.7 × 10⁻¹⁶ Ω m² in the ab plane and 42.0 along c, with a harmonic mean of 36.9.", "The remaining notes are on the crystal's structure and ground state.", "Another structure of this formula, one from Alexandria in space group P-31c, lies 23 meV per atom below the crystal."]}, "run_times": {"this_property": ["r²SCAN single point with band energies, 5 runs (16 atoms, 196 k-points): from 16 s (bands at 35 k-points) to 61 s (bands at 320 k-points) on 16 vCPUs (AMD EPYC), summing to 3.2 min.", "BoltzTraP2, band interpolation and Boltzmann transport, 3 runs (16 atoms, 7 bands): from 3 s (35 irreducible k-points) to 3 s (213 irreducible k-points) on 4 vCPUs (AMD EPYC), summing to 9 s.", "Together these used 51 vCPU-minutes."]}}